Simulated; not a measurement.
{"formula": "K3NpF6", "space_group": "P2_1/c", "property": "effective masses", "method": {"name": "r²SCAN without spin–orbit coupling or phonons, as the bare bands' conductivity masses, averaged over each edge's carriers at 300 K", "program": "The DFT code and BoltzTraP2 26.3.1"}, "notes": ["A carrier's mass is the harmonic mean over directions.", "The distance to the next band is the least at one k-point, among the states within 0.1 eV of the edge.", "A density-of-states mass is that of one band with both spins which would hold as many carriers.", "The moments are held in their order, which a real crystal may have lost at 300 K. Another order, even of nearly the same energy, can halve or double a heavy mass.", "Values are capped at 50 mₑ. A heavier mass is only rough, and the interpolation's noise can make it far too light.", "In reality an actinide's 5f bands are much changed by spin–orbit coupling and by correlation, which are left out, so the figures for any edge that is made of them are only a rough guide.", "The remaining notes are on the crystal's structure and ground state.", "A partly filled 5f shell has several states in r²SCAN, and a calculation can end in one that is up to 0.1 eV per atom above the lowest, with another gap and another ranking of the magnetic orders.", "The ground state's moments on neptunium are the spins alone, without the orbital moments that spin–orbit coupling brings. The real moments on neptunium, and their order, may be quite different, or they may vanish.", "r²SCAN puts the filled 5f levels of neptunium too high and the empty ones too low, so the real gap may be much wider than r²SCAN's, as it was by 1.5 to 2 eV in our tests of three dioxides.", "With spin–orbit coupling a gap in r²SCAN is usually too narrow, so it needn't be nearer the real one than the gap without.", "r²SCAN can choose the wrong magnetic order, or give one to a crystal that really has none."], "caution": "Some of these results are doubtful; see the notes after them.", "values": {"electron_mass_mₑ": 0.57, "electron_masses_by_direction_mₑ": {"at 3° from the normal to the ab plane": 0.56, "across that direction": 0.58}, "electron_density_of_states_mass_mₑ": 0.36, "effective_density_of_conduction_states_at_300_K_per_cm3": 5.4e+18, "conduction_bottom_at": "Γ", "distance_to_the_next_conduction_band_of_its_spin_eV": 0.37, "distance_to_the_conduction_bottom_of_the_other_spin_eV": 0.13, "hole_mass_mₑ": "over 50", "hole_masses_by_direction_mₑ": {"at 18° from [101]": "over 50", "along b": "over 50", "at 15° from [10−1]": "over 50"}, "hole_density_of_states_mass_mₑ": 30, "effective_density_of_valence_states_at_300_K_per_cm3": 4.1e+21, "valence_top_at": "Γ", "distance_to_the_next_valence_band_of_its_spin_eV": 0.0, "distance_to_the_valence_top_of_the_other_spin_eV": "over 3"}, "structure": {"cell": {"a": 6.417, "b": 6.663, "c": 10.907, "beta": 122.76}, "sites": [["K", "2a", 0, 0, 0], ["K", "4e", 0.2109, 0.0577, 0.7388], ["Np", "2d", 0.5, 0, 0.5], ["F", "4e", 0.1543, 0.1835, 0.4412], ["F", "4e", 0.2297, 0.7293, 0.4117], ["F", "4e", 0.4011, 0.0737, 0.2667]], "relaxed_in": "r²SCAN", "starting_structure": "a calculated one from the Alexandria database"}, "ground_state": {"method": "r²SCAN", "program": "dft", "energy_above_hull_meV_per_atom": 44, "magnetic_order": "ferromagnetic", "kind_of_order_is_decided_in_this_method": false}, "notes_on_the_results": {"notes": ["Holes, whose edge lies at Γ: 320 mₑ at 18° from [101], 630 along b and 850 at 15° from [10−1], with a harmonic mean of 510. Their density-of-states mass, that of one band with both spins which would hold as many carriers as all their valleys do, is 29.9 mₑ. Two bands of one spin meet at the edge, to within 5 meV. The other spin's edge lies about 5.60 eV lower.", "The gap of these bands, 1.27 eV, is well under HSE06's, 2.64, so their edges may be other states than the real ones, or have other shapes.", "The remaining notes are on the crystal's structure and ground state.", "The magnetic order is undecided, since the lowest states are too close to rank with confidence.", "The gap depends on the order: in r²SCAN and on the same k-points, another state, with opposed spins and no net moment, has a gap that is 0.06 eV wider."], "on_the_method": {"known_error": "We have no test on magnets or on bands as narrow as its holes', whose masses depend strongly on the functional, and whose real carriers often hop as small polarons."}}, "run_times": {"this_property": ["r²SCAN single point with band energies, 6 runs (20 atoms, 96 k-points, spin-polarised): from 69 s (bands at 157 k-points) to 3.6 min (bands at 320 k-points) on 16 vCPUs, summing to 14 min.", "BoltzTraP2, band interpolation and Boltzmann transport (20 atoms, 12 bands, 279 irreducible k-points): 5 s on 4 vCPUs (Intel Xeon).", "Together these used 3.6 vCPU-hours."]}}